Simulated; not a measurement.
{"formula": "Dy4Rh7Ge6", "space_group": "Im-3m", "property": "Bader charges", "method": {"name": "r²SCAN, with Bader's analysis of the density", "program": "our DFT code", "known_error": "In our tests on ten compounds of lanthanides with 4f in the core, our DFT code's charge on the lanthanide was 0.03 to 0.08 e higher than VASP's, and no other element's differed by more."}, "notes": ["Sites are numbered by element in the order of the structure's list, and are given only where an element's atoms differ by 0.05 e or more.", "A Bader charge is not an oxidation state: in a salt it's usually smaller, and in an alloy it also counts how the atoms share the space.", "Our own script averages the atoms' charges, and gives any maximum of the density on a bond between two like atoms of a non-metal or metalloid to those atoms.", "Electrons between the atoms, as in an electride, count as an atom's unless the density has a maximum there.", "The remaining notes are on the crystal's structure and ground state.", "Dy is calculated as trivalent, with its 4f electrons held in the core, so their moment and levels are left out. Its PAW file is pslibrary's, regenerated with an added f projector that was set by agreement with VASP."], "values": {"mean_charges_e": {"Dy": 1.67, "Rh": -0.74, "Ge": -0.25}, "charges_of_unlike_sites_e": {"Rh1": -0.59, "Rh2": -0.77}, "mean_basin_volumes_Å3": {"Dy": 14.8, "Rh": 18.3, "Ge": 17.1}}, "structure": {"cell": {"a": 8.34}, "sites": [["Dy", "8c", 0.25, 0.25, 0.25], ["Rh", "2a", 0, 0, 0], ["Rh", "12d", 0.25, 0, 0.5], ["Ge", "12e", 0.3226, 0, 0]], "relaxed_in": "r²SCAN", "starting_structure": "a calculated one from the Materials Project"}, "ground_state": {"method": "r²SCAN", "program": "our DFT code", "energy_above_hull_meV_per_atom": 0, "magnetic_order_without_4f_moments": "none"}, "run_times": {"this_property": ["Our DFT code, r²SCAN single point with Bader charges (17 atoms, 7×7×7 k-mesh): 39 s on 4 vCPUs (AMD EPYC)."]}}